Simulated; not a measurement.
{"formula": "CsBiF6", "space_group": "R-3", "property": "point defect", "of": {"defect": "interstitial F"}, "method": {"name": "HSE06 supercell at one k-point, with the atoms held where r²SCAN left them after a search in PBEsol, and corrected for its size", "program": "VASP 6.6.1, with our DFT code for the band gap and the permittivities, and pydefect 0.10.1 for the correction"}, "notes": ["Charges from +1 to −1 were calculated, in a supercell of 48 atoms whose images lie 9.6 Å apart. There, at one mean-value k-point, away from Γ, VASP relaxed nine defect structures with PBEsol, and then, with r²SCAN, the best at each charge that the defect held. A relaxation stops, often at its first step in the second functional, once it is predicted to gain under 4 meV more in the first or 8 meV in the second, and that gain is counted. One that runs out of steps may have up to 50 meV left. The size correction (after Kumagai and Oba) uses a static permittivity of 5.0 to 5.3 by axis.", "Each charge's spin was chosen at a k-point that splits degenerate levels, and in PBEsol unless another came close there, so a higher one may be the true one. Only its likeliest places were calculated, so a lower one may have been missed. Only the nearest neighbours are listed, so longer bonds may be left out.", "The remaining notes are on the crystal's structure and ground state.", "The gap of a halide in r²SCAN is typically 25 to 35% too narrow, by our tests."], "caution": "Some of these results are doubtful; see the notes after them.", "values": {"host_band_gap_eV": 5.4, "stable_charges": [1, 0, -1], "transition_levels": [{"charges": "+1/0", "above_valence_band_eV": 1.25, "below_conduction_band_eV": 4.15}, {"charges": "0/-1", "above_valence_band_eV": 3.18, "below_conduction_band_eV": 2.22}]}, "structure": {"cell": {"a": 7.975, "c": 8.173}, "sites": [["Cs", "3a", 0, 0, 0], ["Bi", "3b", 0, 0, 0.5], ["F", "18f", 0.0503, 0.2229, 0.6456]], "relaxed_in": "r²SCAN", "starting_structure": "a measured one from the Crystallography Open Database"}, "ground_state": {"method": "r²SCAN", "program": "our DFT code", "energy_above_hull_meV_per_atom": 0, "magnetic_order": "none"}, "notes_on_the_results": {"notes": ["VASP then ran HSE06 on three of the defect's structures and on the perfect cell, with the atoms held. Those are the states that were stable in r²SCAN or might become so, and the hybrid hasn't tested any other charge. The valence-band top is the perfect cell's highest level, moved by r²SCAN's step from its k-point to the true top, and the gap of 5.4 eV is HSE06's by our DFT code. These values leave out spin–orbit coupling, which widens the ground state's gap by 0.02 eV.", "As the Fermi level rises through the gap, the defect's charge goes from +1 to 0, then −1. (+1/0) lies 1.25 eV above the valence-band top and 4.15 eV below the conduction-band bottom. (0/−1) lies 3.18 eV above the valence-band top and 2.22 eV below the conduction-band bottom.", "Counting from the valence-band top, the study from r²SCAN's energies, in the same gap, has (+1/0) at 1.46 eV; (0/−1) at 3.23 eV.", "At a charge of −1, it has 1 Bi at 2.10 Å, 2 F at 2.39 to 2.47 Å and 1 Cs at 2.91 Å, and one F atom has moved 1.0 Å away from it. At a charge of 0, with one unpaired electron and 95% of the atoms' spin on two F, it has 1 F at 1.95 Å and 1 Bi at 2.20 Å, and one F atom has moved 0.8 Å away from it. At a charge of +1, it has 2 F at 1.72 Å.", "At a charge of +1, HSE06 leaves a force of 1.0 eV/Å, net of any in the perfect cell, on an atom, so that state might gain up to some tenths of an eV by relaxing.", "In the study in r²SCAN, the last hole at a charge of +1 is bound hardly more deeply, if at all, than one that traps itself in the perfect crystal, which gains 1.51 eV with its self-interaction avoided. So it may belong or pass to the host, and that charge may not be stable. In such a compound of Bi, HSE06's gap may be too wide as well as too narrow, and the levels' depths err with it."], "on_the_method": {"known_error": "This sort of defect wasn't checked systematically, but donors' levels deeper than 0.1 eV were 0.3 eV from measured ones on average, and anion vacancies' 0.5 eV."}}, "run_times": {"this_property": ["Our DFT code, r²SCAN single point (8 atoms, 81 k-points): 3 s on 4 vCPUs (AMD EPYC 9R45).", "Our DFT code, HSE06 single point with band energies (8 atoms, 54 k-points, bands at 1 k-point): 17 s on 16 vCPUs (Intel Xeon).", "Our DFT code, r²SCAN single point with band energies (8 atoms, 128 k-points, bands at 4 k-points): 7 s on 4 vCPUs (Intel Xeon).", "Our DFT code, r²SCAN DFPT Γ-point phonons, permittivity and Born charges with their ground state (8 atoms, 81 k-points, further k-points of its own for the field's response): 14 s on 16 vCPUs (AMD EPYC).", "pydefect, finite-size charge corrections, 11 runs: 2 to 3 s each on 4 vCPUs (Intel Xeon), summing to 29 s.", "Its runs, timed or not, include those on the perfect crystal, and the semilocal search for the defect's structures."]}}